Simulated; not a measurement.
{"material": "amorphous SiO₂/largely crystalline HfO₂ with an oxide layer of 50% Dy and 50% La", "family": "dipole layers between amorphous silica and largely crystalline hafnia", "design": {"dopant": "La", "codopant": "Dy", "share": 50}, "added_cations_1e14_per_cm2": {"Dy": 3.63, "La": 3.63}, "method": "Learned potentials made this structure. NEP89 quenched the two films, and PET-MAD relaxed them, and then, with every mass set to 25 u, melted the middle of the stack at 5000 K, held it at 3200 K for 4.5 ps, cooled it to 1400 K in 9 ps and then to 100 K, and relaxed it. r²SCAN in our DFT code at 500 eV (PAW, Γ point, dipole correction) then relaxed it for up to 12 steps, towards 0.12 eV/Å. Atoms tagged 0 stayed where the potentials put them, and those tagged 2 moved as one body. The undoped stacks' and crystalline oxides' values were calculated beforehand in our DFT code, with the same PAW files. A threshold shift is the vacuum step of a blank, which is the same stack with a layer of HfO₂, less this stack's. The learned potential is poor for open 4f shells, so it melted Y in place of Dy, and only the DFT relaxation tells the two apart. There Dy is trivalent, with its 4f electrons held in the core, so their levels are left out of the gap.", "check_against_measurements": "This method missed its check: for six elements, differences between mean shifts were 0.32 V off, where 0.25 was allowed and predicting no change gives 0.44. That supports a large change's direction, and not its size. The other quantities are unchecked. Measured with Dy alone, in other stacks: about −0.25 V from a 1 nm cap, of which an unknown share reached the interface (Van Elshocht et al., Journal of Vacuum Science and Technology B 27, 209, 2009).", "limits": "There is no silicon channel, gate metal or fixed charge, and the layer was put at the interface by hand. The potentials have no explicit long-range electrostatics. PET-MAD's energies favour large dipoles more than r²SCAN's do, so it probably exaggerates differences between layers. The slab's free faces can set its gap. The melt's height is fixed by an assumed volume for each oxide, which the added thickness mostly repeats.", "note": "This is one small glass. Its step scatters from glass to glass by 0.6 to 1.2 V, depending on the layer, so only the mean of many is a prediction. A state's shares are as our DFT code divides it among the atoms, and another division would give other shares.", "caution": "Some of these results are doubtful; see the notes after them.", "zero_of_the_shifts": "The blank only adds HfO₂ to HfO₂, which should shift nothing, yet its vacuum step lies 0.26 ± 0.05 V from that of the stack with no layer, for an unknown cause. So the zero of these shifts is unsure by about that much, and those from the blank were mostly more negative than the measured ones.", "threshold_shift_of_all_cells_V": {"mean": -0.479, "standard_error": 0.073, "cells": 128, "mean_from_the_stack_with_no_layer": -0.215}, "r2SCAN": {"vacuum_step_hafnia_less_silica_eV": -1.886, "slab_gap_eV": 4.046, "highest_filled_state_shares": {"Si": 0.02, "O": 0.94, "Hf": 0.01, "La": 0.02, "Dy": 0.01}, "lowest_empty_state_shares": {"Si": 0.0, "O": 0.4, "Hf": 0.6, "La": 0.0, "Dy": 0.0}, "threshold_shift_V": 0.192, "largest_force_left_eV_per_angstrom": 0.081, "dopants": {"Dy": {"effective_coordination_number": 5.28, "oxygen_bond_angstrom": 2.269, "share_of_its_oxygens_on_Si": 0.61, "share_of_its_oxygens_on_Hf": 0.33}, "La": {"effective_coordination_number": 5.03, "oxygen_bond_angstrom": 2.42, "share_of_its_oxygens_on_Si": 0.28, "share_of_its_oxygens_on_Hf": 0.67}}, "Si_O_Si_bridges": 41, "oxygens_on_one_Si": 14, "O_O_bonds": 0}, "structure_from_the_learned_potentials": {"cell_angstrom": [10.5, 10.5, 29.0], "elements": "Si O O O O O Si O O O O O Si Si O Si O O O Si O O O Si O Si Si Si O O Si Si O Si Si Si O O O Si Si O Si O O Si O O O O O Si O Si O O O O Si O Si O Si O O O O O O O O O O O O O O O Hf Hf O O O O O Hf Hf Hf Hf O O O O O O O Hf O Hf Hf O Hf O Hf Hf O O O O O Hf O O O O O O Hf O O O Hf O O Hf Hf O Hf O O Hf O Hf Hf O Hf O O O O O O Hf Hf La O La O O La O O Dy O La O O O Dy O Dy O O Dy", "tags": "11011111001111111000010010000111011000100000100000101010101000101110011111122212122121211121221121222221222111211212211212111112221221221112221111111111111111111111", "positions_angstrom": [[0.279, 1.062, 11.413], [1.081, 6.851, 12.589], [5.498, 1.942, 7.656], [4.452, 8.211, 10.868], [5.695, 9.691, 14.228], [3.61, 6.018, 10.23], [2.26, 6.275, 9.339], [2.505, 4.608, 12.754], [8.62, 5.064, 6.557], [3.021, 6.167, 7.863], [3.922, 2.375, 12.38], [8.127, 4.173, 11.441], [5.555, 9.349, 10.714], [6.981, 9.212, 13.442], [4.349, 6.608, 12.833], [4.134, 6.91, 16.488], [6.189, 5.992, 11.167], [2.45, 4.68, 5.654], [6.457, 4.384, 7.886], [3.416, 8.642, 6.118], [3.221, 0.674, 7.296], [8.109, 5.771, 9.181], [1.993, 8.897, 6.914], [6.089, 3.212, 6.834], [9.139, 7.119, 18.174], [8.752, 9.887, 7.179], [2.376, 6.126, 6.348], [6.188, 8.374, 7.669], [5.011, 3.895, 5.831], [3.63, 1.895, 9.74], [1.265, 5.348, 11.956], [3.51, 1.315, 11.245], [9.232, 0.253, 5.879], [7.832, 5.678, 10.778], [9.219, 3.56, 12.546], [0.744, 7.982, 7.44], [3.233, 3.182, 7.649], [9.786, 8.64, 7.351], [1.199, 7.507, 8.975], [7.53, 5.58, 7.673], [8.826, 3.444, 6.458], [0.48, 1.343, 7.497], [0.002, 1.269, 5.937], [3.533, 9.895, 5.087], [1.304, 5.336, 10.313], [3.462, 3.5, 6.05], [7.404, 2.807, 5.986], [4.726, 8.61, 7.051], [8.807, 0.345, 8.498], [3.287, 2.171, 5.143], [6.721, 7.072, 18.361], [3.953, 1.818, 8.198], [1.932, 1.035, 11.55], [2.821, 0.724, 5.69], [10.475, 4.556, 12.483], [9.991, 2.781, 5.53], [8.356, 10.03, 13.691], [9.069, 2.975, 8.0], [4.638, 6.675, 11.262], [6.768, 6.92, 7.251], [9.789, 1.638, 8.557], [0.836, 6.633, 6.51], [3.475, 3.482, 13.503], [7.237, 9.408, 7.005], [4.683, 0.17, 11.104], [10.444, 1.794, 9.992], [9.889, 2.064, 12.407], [3.229, 7.18, 5.437], [1.272, 0.677, 5.176], [8.701, 6.77, 11.512], [6.755, 9.195, 11.8], [6.156, 8.961, 9.222], [1.084, 5.344, 20.003], [9.058, 5.351, 20.208], [9.009, 1.852, 20.205], [10.165, 5.318, 23.863], [2.108, 5.324, 23.903], [7.676, 3.575, 22.095], [0.076, 0.102, 19.696], [0.96, 0.068, 23.483], [5.502, 6.614, 15.731], [10.202, 3.567, 21.906], [2.109, 8.817, 23.903], [0.071, 2.124, 15.917], [4.909, 5.33, 23.844], [2.476, 8.813, 18.361], [3.54, 8.822, 22.368], [0.062, 3.547, 19.721], [2.49, 5.314, 18.442], [3.078, 5.672, 16.328], [4.911, 1.829, 23.846], [6.294, 8.831, 20.08], [10.202, 7.069, 21.907], [4.951, 7.074, 21.886], [1.078, 1.811, 19.725], [6.566, 0.315, 18.562], [8.793, 5.325, 22.391], [7.872, 2.02, 16.4], [8.792, 1.825, 22.39], [0.96, 7.07, 23.485], [7.678, 7.077, 22.095], [6.201, 0.078, 23.478], [4.91, 8.827, 23.842], [5.269, 7.07, 19.834], [0.961, 3.569, 23.485], [2.422, 0.07, 22.085], [4.95, 3.573, 21.89], [3.993, 10.142, 18.089], [3.381, 8.333, 16.19], [3.737, 5.346, 20.192], [6.202, 3.576, 23.478], [1.26, 10.289, 17.814], [6.274, 5.3, 20.065], [7.35, 5.327, 23.907], [4.211, 1.803, 20.184], [2.424, 3.573, 22.088], [10.165, 8.826, 23.862], [7.784, 8.866, 18.662], [9.152, 0.068, 18.219], [2.112, 1.819, 23.902], [7.483, 7.658, 13.881], [6.202, 7.077, 23.475], [6.578, 3.297, 18.621], [3.736, 8.744, 20.192], [7.752, 5.279, 18.645], [9.288, 3.667, 15.922], [1.108, 8.832, 19.935], [3.541, 1.822, 22.371], [7.352, 1.829, 23.913], [7.674, 0.079, 22.096], [4.964, 3.668, 19.789], [7.35, 8.828, 23.908], [3.54, 5.324, 22.37], [4.976, 10.435, 19.786], [2.421, 7.072, 22.083], [8.792, 8.828, 22.389], [1.405, 7.056, 18.092], [9.089, 8.805, 20.232], [7.588, 9.086, 16.613], [4.949, 0.075, 21.889], [10.17, 1.819, 23.859], [10.2, 0.066, 21.904], [10.481, 7.08, 19.74], [7.967, 1.808, 18.4], [1.41, 6.671, 14.929], [9.164, 3.61, 18.188], [2.28, 1.976, 16.94], [2.81, 2.967, 14.869], [3.946, 3.806, 18.067], [9.428, 0.076, 15.645], [1.266, 3.835, 17.992], [4.945, 4.09, 13.96], [5.383, 10.007, 16.28], [10.333, 10.055, 11.6], [5.502, 3.458, 16.17], [4.68, 1.485, 16.289], [8.514, 3.671, 14.017], [10.137, 5.475, 15.657], [8.464, 7.088, 15.914], [7.64, 4.995, 16.557], [6.088, 5.897, 13.654], [4.087, 6.997, 18.167], [10.185, 8.25, 14.931], [9.706, 8.301, 12.58]]}, "structure_after_r2SCAN": {"cell_angstrom": [10.5, 10.5, 29.0], "elements": "Si O O O O O Si O O O O O Si Si O Si O O O Si O O O Si O Si Si Si O O Si Si O Si Si Si O O O Si Si O Si O O Si O O O O O Si O Si O O O O Si O Si O Si O O O O O O O O O O O O O O O Hf Hf O O O O O Hf Hf Hf Hf O O O O O O O Hf O Hf Hf O Hf O Hf Hf O O O O O Hf O O O O O O Hf O O O Hf O O Hf Hf O Hf O O Hf O Hf Hf O Hf O O O O O O Hf Hf La O La O O La O O Dy O La O O O Dy O Dy O O Dy", "tags": "11011111001111111000010010000111011000100000100000101010101000101110011111122212122121211121221121222221222111211212211212111112221221221112221111111111111111111111", "positions_angstrom": [[0.337, 0.894, 11.336], [1.118, 6.624, 12.332], [5.498, 1.942, 7.656], [4.674, 8.167, 11.097], [5.93, 9.745, 14.007], [3.558, 6.168, 10.275], [2.256, 6.262, 9.304], [2.668, 4.517, 12.614], [8.62, 5.064, 6.557], [3.021, 6.167, 7.863], [4.042, 2.262, 12.31], [8.166, 3.872, 11.256], [5.687, 9.32, 10.716], [7.241, 9.252, 13.287], [4.567, 6.444, 12.88], [4.612, 6.827, 16.193], [6.169, 5.761, 11.003], [2.45, 4.68, 5.654], [6.457, 4.384, 7.886], [3.416, 8.642, 6.118], [3.221, 0.674, 7.296], [8.179, 5.737, 9.162], [1.993, 8.897, 6.914], [6.089, 3.212, 6.834], [9.634, 7.056, 17.883], [8.752, 9.887, 7.179], [2.376, 6.126, 6.348], [6.188, 8.374, 7.669], [5.011, 3.895, 5.831], [3.616, 1.856, 9.73], [1.375, 5.112, 11.756], [3.564, 1.216, 11.205], [9.232, 0.253, 5.879], [7.824, 5.411, 10.705], [9.299, 3.342, 12.377], [0.744, 7.982, 7.44], [3.233, 3.182, 7.649], [9.786, 8.64, 7.351], [1.175, 7.482, 8.981], [7.53, 5.58, 7.673], [8.826, 3.444, 6.458], [0.48, 1.343, 7.497], [0.002, 1.269, 5.937], [3.533, 9.895, 5.087], [1.395, 5.127, 10.113], [3.462, 3.5, 6.05], [7.404, 2.807, 5.986], [4.726, 8.61, 7.051], [8.807, 0.345, 8.498], [3.287, 2.171, 5.143], [7.228, 6.963, 18.087], [3.953, 1.818, 8.198], [1.99, 0.922, 11.544], [2.821, 0.724, 5.69], [10.631, 4.208, 12.172], [9.991, 2.781, 5.53], [8.631, 10.024, 13.532], [9.069, 2.975, 8.0], [4.706, 6.592, 11.295], [6.768, 6.92, 7.251], [9.789, 1.638, 8.557], [0.836, 6.633, 6.51], [3.743, 3.458, 13.367], [7.237, 9.408, 7.005], [4.76, 0.113, 11.024], [10.485, 1.743, 9.983], [9.899, 1.804, 12.382], [3.229, 7.18, 5.437], [1.272, 0.677, 5.176], [8.561, 6.374, 11.73], [7.022, 9.25, 11.643], [6.158, 8.887, 9.212], [1.6, 5.256, 19.715], [9.584, 5.257, 19.92], [9.541, 1.757, 19.919], [10.71, 5.223, 23.574], [2.653, 5.229, 23.613], [8.221, 3.481, 21.805], [0.573, -0.0, 19.393], [1.505, -0.027, 23.194], [5.994, 6.439, 15.498], [10.747, 3.473, 21.616], [2.654, 8.722, 23.613], [0.494, 2.041, 15.641], [5.454, 5.235, 23.555], [2.961, 8.72, 18.105], [4.085, 8.728, 22.078], [0.582, 3.457, 19.425], [2.991, 5.226, 18.137], [3.492, 5.656, 16.029], [5.456, 1.734, 23.556], [6.784, 8.742, 19.782], [10.747, 6.975, 21.617], [5.496, 6.98, 21.596], [1.591, 1.707, 19.399], [7.039, 0.258, 18.314], [9.338, 5.231, 22.101], [8.312, 1.925, 16.144], [9.337, 1.731, 22.1], [1.505, 6.976, 23.195], [8.223, 6.983, 21.805], [6.746, -0.017, 23.188], [5.455, 8.732, 23.552], [5.768, 6.974, 19.539], [1.506, 3.474, 23.195], [2.967, -0.025, 21.795], [5.495, 3.478, 21.6], [4.407, 10.131, 17.852], [3.942, 8.294, 15.923], [4.243, 5.263, 19.902], [6.747, 3.482, 23.188], [1.705, 10.151, 17.52], [6.771, 5.208, 19.8], [7.895, 5.232, 23.618], [4.708, 1.726, 19.917], [2.969, 3.478, 21.798], [10.71, 8.731, 23.572], [8.276, 8.776, 18.398], [9.623, -0.032, 17.936], [2.657, 1.724, 23.613], [7.718, 7.709, 13.741], [6.747, 6.982, 23.185], [7.096, 3.196, 18.391], [4.25, 8.64, 19.909], [8.241, 5.163, 18.397], [9.741, 3.594, 15.667], [1.623, 8.745, 19.678], [4.086, 1.727, 22.081], [7.898, 1.734, 23.623], [8.219, -0.016, 21.806], [5.457, 3.583, 19.49], [7.895, 8.734, 23.619], [4.085, 5.23, 22.08], [5.46, 10.359, 19.51], [2.966, 6.978, 21.794], [9.337, 8.733, 22.099], [1.888, 6.977, 17.821], [9.607, 8.721, 19.951], [8.0, 9.009, 16.372], [5.494, -0.019, 21.6], [10.715, 1.724, 23.569], [10.745, -0.029, 21.614], [10.99, 6.989, 19.44], [8.465, 1.712, 18.125], [1.827, 6.623, 14.602], [9.67, 3.511, 17.898], [2.765, 1.849, 16.732], [3.146, 2.997, 14.77], [4.474, 3.755, 17.756], [9.885, -0.008, 15.365], [1.764, 3.749, 17.717], [5.268, 4.008, 13.691], [5.814, 9.925, 16.085], [10.46, 9.855, 11.404], [6.041, 3.329, 15.833], [5.124, 1.408, 16.024], [8.669, 3.652, 13.856], [10.573, 5.385, 15.339], [8.815, 6.998, 15.688], [8.116, 4.895, 16.34], [6.514, 5.802, 13.391], [4.582, 6.912, 17.873], [10.496, 8.144, 14.605], [9.798, 8.096, 12.407]]}, "notes_on_the_results": {"known_limit": "Where our DFT code holds a lanthanide's 4f shell in the core, it uses pslibrary's PAW files with an added f projector. That projector was set by agreement with VASP, so a repeat in VASP isn't wholly independent. "}, "run_times": ["melt and quench of 2 cells with the learned potential PET-MAD, 64 runs (164 atoms): 2,774 to 5,912 s each on 4 vCPUs (AMD EPYC, Intel Xeon).", "r²SCAN relaxation in our DFT code, 128 runs (164 atoms): 111 to 2,070 s each on 16 vCPUs (AMD EPYC, Intel Xeon).", "HSE06 single point in our DFT code, 4 runs (164 atoms): 469 to 1,177 s each on 16 vCPUs (AMD EPYC, Intel Xeon)."]}